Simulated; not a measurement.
{"material": "amorphous B₀.₆Hf₀.₄O₁.₄₆N₀.₁₆ on Si", "family": "amorphous insulators on silicon, germanium and other cubic channels", "design": {"channel": "Si", "host": "B", "guest": "Hf", "share": 0.4, "nitrogen": 0.1}, "what": "one cell of amorphous B₀.₆Hf₀.₄O₁.₄₆N₀.₁₆", "formula": "Hf18B27N7O66", "method": "Quenched from the melt with the learned potential PET-MAD, which also gave the vibrations, and relaxed with its cell in r²SCAN (our DFT code). The gap with vibrations is from one snapshot, so its difference from the gap at rest is noisy. A gap is at Γ. It passes over one filled level for every 20 anions, and up to as many empty ones that are spread over fewer than ten atoms. The optical permittivity is from r²SCAN in VASP.", "check_against_measurements": {"summary": "This method failed its check, against internal photoemission from one group on 12 channels and photoemission from seven groups on silicon. Between channels, a change in the insulator's conduction edge over the channel's valence edge was 0.68 eV off (root mean square), where 0.5 was allowed and predicting no change gives 0.70. A change of insulator was 0.69 eV off for electrons, against 0.64, and 0.87 for holes, against 0.92. Without silica, both were about twice as far off as predicting no change. Against internal photoemission, the conduction edges of insulators other than silica lay 0.5 eV too low on silicon, on average, and 0.5 eV too high on germanium. Barriers for holes were 0.7 eV too high on average, and Al₂O₃'s and HfO₂'s on silicon 0.9 to 2.3 eV too high. Nine of the alloy channels weren't compared, SiGe among them. The channel's gap, which the barrier for electrons subtracts, is unchecked, as are the density, the permittivity and the bonds.", "properties": {}}, "caveats": ["By our own rule, a cell is partly crystallised if its cations' strongest Bragg peak is over half a perfect crystal's. Glassy ones have 0.15 to 0.4 of it, and some lie between.", "The hybrid's gaps of these glasses can miss those of real films by about 2 eV either way. Silica's is 9.9 eV against a measured 8.9 (Afanas'ev and Stesmans, 2000)."], "quench_ps": 13.8, "partly_crystallised": false, "density_g_cm3": 5.548, "optical_permittivity_zz": 3.384, "gap_ev": {"r2scan": 4.464, "hse06": 5.508, "dielectric_dependent_pbe0": 6.696, "dielectric_dependent_pbe0_with_vibrations": 6.373}, "cations": {"B": {"anions_around": 3.111, "median_bond_angstrom": 1.396}, "Hf": {"anions_around": 6.611, "median_bond_angstrom": 2.146}}, "largest_force_left_ev_angstrom": 0.05, "structure_from_learned_potential": {"lattice_angstrom": [[11.293, 0.0, 0.0], [0.0, 11.293, 0.0], [0.0, 0.0, 11.293]], "sites_fractional": [["O", 0.8424, 0.4487, 0.4643], ["B", 0.9611, 0.119, 0.3321], ["O", 0.5537, 0.8643, 0.096], ["O", 0.7981, 0.9327, 0.5933], ["B", 0.2513, 0.8705, 0.1814], ["O", 0.6967, 0.8373, 0.763], ["B", 0.9767, 0.2272, 0.7355], ["O", 0.2081, 0.4387, 0.6555], ["O", 0.9297, 0.1269, 0.7417], ["B", 0.5781, 0.4794, 0.2455], ["O", 0.2031, 0.3656, 0.3858], ["O", 0.6919, 0.284, 0.3965], ["N", 0.0052, 0.4517, 0.3389], ["O", 0.5491, 0.781, 0.2823], ["O", 0.9381, 0.9141, 0.0762], ["O", 0.0277, 0.4495, 0.5585], ["O", 0.1353, 0.8515, 0.5505], ["O", 0.5201, 0.2673, 0.7314], ["B", 0.8794, 0.733, 0.4717], ["B", 0.2315, 0.5637, 0.6455], ["O", 0.7676, 0.034, 0.1491], ["O", 0.0131, 0.0797, 0.435], ["O", 0.0716, 0.2593, 0.9764], ["O", 0.3112, 0.263, 0.8131], ["O", 0.6822, 0.1468, 0.7788], ["B", 0.0299, 0.1467, 0.989], ["Hf", 0.3296, 0.3534, 0.2619], ["O", 0.1867, 0.8958, 0.2795], ["B", 0.4717, 0.094, 0.2727], ["B", 0.5764, 0.5472, 0.6895], ["O", 0.728, 0.988, 0.9277], ["Hf", 0.23, 0.6061, 0.8933], ["O", 0.9628, 0.7756, 0.3969], ["B", 0.4863, 0.8208, 0.1856], ["Hf", 0.9701, 0.4253, 0.9089], ["O", 0.9007, 0.7161, 0.5956], ["O", 0.9285, 0.7205, 0.0193], ["B", 0.1282, 0.4304, 0.3127], ["O", 0.8054, 0.7891, 0.1819], ["Hf", 0.4475, 0.1421, 0.8415], ["O", 0.5105, 0.4725, 0.5985], ["O", 0.214, 0.6403, 0.069], ["O", 0.8982, 0.4254, 0.1034], ["Hf", 0.0635, 0.9156, 0.3964], ["O", 0.5819, 0.5018, 0.1244], ["Hf", 0.6934, 0.903, 0.2529], ["O", 0.3636, 0.195, 0.5429], ["B", 0.4585, 0.732, 0.7589], ["N", 0.1913, 0.4653, 0.2051], ["B", 0.9644, 0.4528, 0.4565], ["B", 0.8338, 0.659, 0.9588], ["O", 0.5692, 0.8405, 0.5214], ["O", 0.3321, 0.1363, 0.9865], ["O", 0.3515, 0.9963, 0.4888], ["N", 0.8238, 0.3116, 0.9317], ["Hf", 0.254, 0.3125, 0.9792], ["B", 0.4142, 0.9378, 0.7512], ["O", 0.9232, 0.1251, 0.0498], ["O", 0.5337, 0.6712, 0.6836], ["O", 0.5555, 0.489, 0.8031], ["O", 0.6801, 0.4859, 0.3128], ["O", 0.3988, 0.8267, 0.708], ["B", 0.1757, 0.5317, 0.1023], ["Hf", 0.6926, 0.7502, 0.6032], ["O", 0.7425, 0.2905, 0.131], ["N", 0.3515, 0.463, 0.9072], ["O", 0.9659, 0.0308, 0.2437], ["Hf", 0.839, 0.378, 0.2821], ["O", 0.3963, 0.3519, 0.0896], ["O", 0.5647, 0.1598, 0.5054], ["B", 0.6418, 0.244, 0.7134], ["B", 0.2102, 0.7525, 0.5324], ["B", 0.8193, 0.3479, 0.0539], ["N", 0.1638, 0.6505, 0.5904], ["O", 0.861, 0.5619, 0.8975], ["O", 0.4754, 0.4462, 0.3023], ["O", 0.2101, 0.8815, 0.0714], ["O", 0.4335, 0.0858, 0.1594], ["O", 0.7799, 0.9574, 0.3886], ["B", 0.7812, 0.0043, 0.4977], ["Hf", 0.813, 0.9797, 0.7682], ["O", 0.912, 0.2236, 0.3111], ["B", 0.896, 0.0297, 0.1353], ["Hf", 0.0787, 0.8837, 0.9534], ["O", 0.4716, 0.7237, 0.8784], ["O", 0.5391, 0.0065, 0.3173], ["O", 0.7251, 0.7079, 0.9655], ["Hf", 0.5207, 0.4254, 0.9816], ["O", 0.4828, 0.9592, 0.8545], ["N", 0.3733, 0.0451, 0.7011], ["O", 0.6944, 0.5647, 0.6368], ["O", 0.9558, 0.8733, 0.8027], ["O", 0.3087, 0.7521, 0.465], ["O", 0.4345, 0.1926, 0.3409], ["O", 0.5646, 0.244, 0.9633], ["B", 0.6785, 0.1893, 0.4677], ["B", 0.087, 0.4034, 0.6476], ["B", 0.4554, 0.1854, 0.4646], ["Hf", 0.6695, 0.434, 0.5076], ["O", 0.2547, 0.2058, 0.1634], ["O", 0.3242, 0.5892, 0.7199], ["O", 0.0725, 0.576, 0.8041], ["O", 0.1335, 0.4695, 0.9946], ["N", 0.0293, 0.3333, 0.7402], ["O", 0.1694, 0.7768, 0.8407], ["O", 0.0876, 0.0543, 0.9381], ["B", 0.3556, 0.074, 0.5812], ["B", 0.3383, 0.1395, 0.1075], ["O", 0.3684, 0.8366, 0.2119], ["O", 0.7683, 0.1229, 0.5124], ["B", 0.8855, 0.8051, 0.0985], ["Hf", 0.043, 0.7269, 0.7056], ["Hf", 0.7266, 0.166, 0.9864], ["Hf", 0.4365, 0.8602, 0.419], ["Hf", 0.3936, 0.408, 0.7338], ["Hf", 0.6111, 0.8337, 0.9259], ["O", 0.7649, 0.718, 0.4413], ["O", 0.7011, 0.3133, 0.6366]]}, "structure_after_r2scan": {"lattice_angstrom": [[10.567, -0.175, 0.028], [-0.175, 11.351, 0.298], [0.028, 0.298, 11.636]], "sites_fractional": [["O", 0.8639, 0.4936, 0.4788], ["B", 0.9817, 0.1167, 0.3072], ["O", 0.5047, 0.8195, 0.0823], ["O", 0.7826, 0.9531, 0.6024], ["B", 0.2413, 0.8575, 0.1937], ["O", 0.6674, 0.845, 0.7639], ["B", 0.9474, 0.2439, 0.7637], ["O", 0.2008, 0.4455, 0.6755], ["O", 0.9074, 0.1391, 0.7794], ["B", 0.6048, 0.4845, 0.2259], ["O", 0.2316, 0.3478, 0.3824], ["O", 0.7337, 0.3093, 0.407], ["N", 0.0272, 0.453, 0.3475], ["O", 0.5454, 0.7641, 0.2823], ["O", 0.914, 0.9139, 0.0744], ["O", 0.0396, 0.3924, 0.5523], ["O", 0.1284, 0.8522, 0.6008], ["O", 0.504, 0.2673, 0.7042], ["B", 0.8921, 0.7682, 0.4826], ["B", 0.2153, 0.5695, 0.6602], ["O", 0.7486, 0.0191, 0.1647], ["O", 0.0458, 0.0856, 0.4073], ["O", 0.0646, 0.258, 0.9776], ["O", 0.3028, 0.2561, 0.8113], ["O", 0.6479, 0.1263, 0.7347], ["B", 0.0194, 0.1447, 0.9899], ["Hf", 0.3528, 0.336, 0.2518], ["O", 0.2202, 0.9279, 0.2828], ["B", 0.5049, 0.0926, 0.2574], ["B", 0.5826, 0.5525, 0.6741], ["O", 0.6809, 0.0002, 0.9284], ["Hf", 0.2519, 0.6116, 0.9046], ["O", 0.9904, 0.8116, 0.4185], ["B", 0.4695, 0.7835, 0.1878], ["Hf", 0.9629, 0.4395, 0.9234], ["O", 0.8905, 0.7456, 0.6029], ["O", 0.9211, 0.7211, 0.0344], ["B", 0.1518, 0.4174, 0.3163], ["O", 0.8039, 0.7792, 0.204], ["Hf", 0.444, 0.1313, 0.8241], ["O", 0.5106, 0.4816, 0.5881], ["O", 0.2469, 0.6248, 0.0738], ["O", 0.8965, 0.4268, 0.1054], ["Hf", 0.1246, 0.9364, 0.4293], ["O", 0.6099, 0.4995, 0.1074], ["Hf", 0.7042, 0.8809, 0.3031], ["O", 0.3849, 0.1763, 0.5095], ["B", 0.4211, 0.71, 0.7379], ["N", 0.2067, 0.4465, 0.2043], ["B", 0.9822, 0.4517, 0.4622], ["B", 0.8211, 0.6695, 0.9673], ["O", 0.5563, 0.8377, 0.4953], ["O", 0.3466, 0.1268, 0.985], ["O", 0.3171, 0.9843, 0.4815], ["N", 0.7906, 0.3267, 0.9495], ["Hf", 0.2628, 0.3051, 0.9739], ["B", 0.3863, 0.9275, 0.7344], ["O", 0.9005, 0.1205, 0.0444], ["O", 0.5319, 0.6732, 0.6812], ["O", 0.5717, 0.4845, 0.7852], ["O", 0.7095, 0.5039, 0.2964], ["O", 0.3776, 0.8189, 0.6893], ["B", 0.1951, 0.5167, 0.1045], ["Hf", 0.6843, 0.7719, 0.6052], ["O", 0.7287, 0.2847, 0.1497], ["N", 0.3626, 0.4545, 0.8973], ["O", 0.9688, 0.0292, 0.2293], ["Hf", 0.8635, 0.3787, 0.2807], ["O", 0.4173, 0.3474, 0.0786], ["O", 0.6039, 0.1524, 0.4923], ["B", 0.6231, 0.2321, 0.6792], ["B", 0.1808, 0.7515, 0.5556], ["B", 0.8016, 0.3501, 0.0667], ["N", 0.1331, 0.6443, 0.6068], ["O", 0.8474, 0.5769, 0.9058], ["O", 0.4995, 0.4438, 0.2879], ["O", 0.1816, 0.8575, 0.0942], ["O", 0.4964, 0.1079, 0.1382], ["O", 0.7817, 0.9964, 0.402], ["B", 0.7963, 0.033, 0.5089], ["Hf", 0.783, 0.9896, 0.7752], ["O", 0.9414, 0.2259, 0.2836], ["B", 0.8828, 0.0224, 0.1373], ["Hf", 0.0654, 0.8826, 0.9615], ["O", 0.4305, 0.7074, 0.8634], ["O", 0.5264, 0.9859, 0.3063], ["O", 0.71, 0.7232, 0.9677], ["Hf", 0.5539, 0.4171, 0.9657], ["O", 0.4384, 0.9441, 0.8447], ["N", 0.3621, 0.0402, 0.6807], ["O", 0.7024, 0.5823, 0.6179], ["O", 0.9362, 0.8766, 0.8171], ["O", 0.2582, 0.7617, 0.4618], ["O", 0.4802, 0.1876, 0.3232], ["O", 0.5603, 0.2368, 0.9344], ["B", 0.7235, 0.2226, 0.4999], ["B", 0.0757, 0.3955, 0.6599], ["B", 0.4922, 0.173, 0.4457], ["Hf", 0.6805, 0.4634, 0.4838], ["O", 0.2855, 0.1838, 0.1656], ["O", 0.326, 0.6026, 0.7167], ["O", 0.0752, 0.5797, 0.8253], ["O", 0.1434, 0.4625, 0.0034], ["N", 0.0026, 0.3514, 0.7585], ["O", 0.1645, 0.7827, 0.8553], ["O", 0.0847, 0.054, 0.9509], ["B", 0.3517, 0.0661, 0.5625], ["B", 0.3738, 0.138, 0.0977], ["O", 0.3444, 0.7859, 0.2265], ["O", 0.8231, 0.1486, 0.529], ["B", 0.8725, 0.8017, 0.1111], ["Hf", 0.0307, 0.7382, 0.7309], ["Hf", 0.7015, 0.1542, 0.0272], ["Hf", 0.4097, 0.8521, 0.3981], ["Hf", 0.3943, 0.4086, 0.7301], ["Hf", 0.5707, 0.8285, 0.9232], ["O", 0.7716, 0.7594, 0.4376], ["O", 0.6985, 0.302, 0.6028]]}, "run_times": ["r²SCAN and HSE06 on the channel's crystal in our DFT code (8 atoms): 26 s on 16 vCPUs (Intel Xeon).", "melt, quench and vibrations of the glass with PET-MAD, 6 runs (118 atoms): 1,374 to 3,660 s each on 4 vCPUs (AMD EPYC, Intel Xeon).", "r²SCAN relaxation of the glass in our DFT code, 6 runs (118 atoms): 161 to 790 s each on 16 vCPUs (AMD EPYC, Intel Xeon).", "levels of the glass in our DFT code, once with HSE06 and twice with dielectric-dependent PBE0, 6 runs (118 atoms): 433 to 765 s each on 16 vCPUs (AMD EPYC, Intel Xeon).", "melt and quench of the insulator on the channel with PET-MAD, 10 runs (234 atoms): 495 to 1,860 s each on 16 vCPUs (AMD EPYC, Intel Xeon).", "r²SCAN relaxation of the stack in our DFT code, 10 runs (234 atoms): 176 to 423 s each on 16 vCPUs (AMD EPYC, Intel Xeon)."]}